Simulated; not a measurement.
{"formula": "Sr4LaMn5O15", "space_group": "C2/m", "property": "relaxed structure and formation energy", "method": {"name": "r²SCAN+U (U = 1.7 eV on Mn)", "program": "dft", "known_error": "On oxides and halides with a U in our tests, it missed measured formation enthalpies by 0.03 eV per atom and volumes by 1% on average. Its competing phases and elements may have used any of our builds. Put on one zero, their energies agreed within 0.13 meV per atom in nine of ten, but about one magnetic run in fifty ended in another state."}, "notes": ["A learned potential took the relaxation's first steps, and DFT finished it. No distortion of lower symmetry was looked for, except any that an order of spins or orbitals brings, so the crystal may be unstable against one.", "The hull is built from a list of measured and predicted phases of these elements, in the same method. Most of those were relaxed by a learned potential and then loosely by DFT, which in a few left the potential's cell as it was.", "The energies of the metals with a U, and of O₂, F₂ and Cl₂, each have a shift that is fitted to measured formation enthalpies.", "A label such as Sr1 counts that element's sites, in the structure's order.", "The formation energy is relative to fcc Sr (ferromagnetic in r²SCAN, unlike the real metal; the moments lower that metal by about 8 meV per Sr atom), double hcp La, Mn's fitted energy and O₂'s fitted energy.", "In our tests on oxides, the gap in r²SCAN with a U missed measured ones by 0.5 eV on average, and was about as often too wide as too narrow.", "r²SCAN+U can choose the wrong magnetic order, or give one to a crystal that really has none."], "caution": "Some of these results are doubtful; see the notes after them.", "structure": {"cell": {"a": 16.126, "b": 5.431, "c": 6.623, "beta": 105.18}, "sites": [["Sr", "4i", 0.2006, 0, 0.7996], ["Sr", "4i", 0.3996, 0, 0.5979], ["La", "2a", 0, 0, 0], ["Mn", "2c", 0, 0, 0.5], ["Mn", "4i", 0.201, 0, 0.3023], ["Mn", "4i", 0.399, 0, 0.0995], ["O", "2b", 0, 0.5, 0], ["O", "4f", 0.25, 0.25, 0.5], ["O", "4i", 0.0983, 0, 0.3947], ["O", "4i", 0.2998, 0, 0.1975], ["O", "8j", 0.0486, 0.2456, 0.7025], ["O", "8j", 0.1461, 0.249, 0.0954]], "relaxed_in": "r²SCAN+U (U = 1.7 eV on Mn)", "before_relaxation": {"source": "a calculated one from the Alexandria database", "space_group": "C2/m", "cell": {"a": 16.491, "b": 5.5, "c": 6.729, "beta": 105.77}, "sites": [["Sr", "4i", 0.2001, 0, 0.7995], ["Sr", "4i", 0.3996, 0, 0.5996], ["La", "2a", 0, 0, 0], ["Mn", "2c", 0, 0, 0.5], ["Mn", "4i", 0.2006, 0, 0.3016], ["Mn", "4i", 0.3991, 0, 0.0998], ["O", "2b", 0, 0.5, 0], ["O", "4f", 0.25, 0.25, 0.5], ["O", "4i", 0.0982, 0, 0.395], ["O", "4i", 0.2982, 0, 0.1917], ["O", "8j", 0.0488, 0.246, 0.7056], ["O", "8j", 0.1448, 0.2452, 0.0996]]}}, "values": {"formation_energy_eV_per_atom": -2.638, "energy_above_hull_meV_per_atom": 13, "band_gap_eV": 0.28, "density_g_per_cm3": 5.96, "volume_Å3_per_atom": 11.2, "magnetic_order": "antiferromagnetic", "kind_of_order_is_decided_in_this_method": true, "net_moment_μB_per_formula_unit": 0.0, "dimensions_of_bonding": 3, "is_polar": false, "nearest_neighbours_Å": {"Mn–O": 1.88, "La–O": 2.65, "Sr–O": 2.69}, "neighbours": {"Sr1 and Sr2": "12 O at 2.69 to 2.76 Å [SrO₁₂ cuboctahedron]", "La": "12 O at 2.65 to 2.72 Å [LaO₁₂ cuboctahedron]", "Mn1, Mn2 and Mn3": "6 O at 1.88 to 1.96 Å [MnO₆ octahedron]", "O1": "2 Mn at 1.91 Å (180° apart), 2 La at 2.72 Å and 2 Sr at 2.73 Å", "O2 and O4": "2 Mn at 1.88 to 1.91 Å (179 to 180° apart) and 4 Sr at 2.69 to 2.72 Å", "O3, O5 and O6": "2 Mn at 1.89 to 1.96 Å (176 to 178° apart), 1 La at 2.65 to 2.68 Å and 3 Sr at 2.70 to 2.76 Å"}, "shortest_distances_of_other_pairs_Å": {"Sr–Mn": 3.29, "La–Mn": 3.31, "Mn–Mn": 3.77, "Sr–Sr": 3.79, "Sr–La": 3.8}, "lowest_mixture_of_other_formulas": [{"formula": "SrMnO3", "space_group": "C222_1", "share_of_atoms": 0.6, "formation_energy_eV_per_atom": -2.551, "structure_is_from": "the Materials Project"}, {"formula": "SrLaMn2O6", "space_group": "I-42m", "share_of_atoms": 0.4, "formation_energy_eV_per_atom": -2.801, "structure_is_from": "the Materials Project"}], "energy_above_that_mixture_meV_per_atom": 13}, "notes_on_the_results": {"notes": ["Through its 12 O, Sr1 shares faces with 5 Sr, 1 La and 8 Mn, and corners with 9 Sr and 3 La. Through its 12 O, Sr2 shares faces with 4 Sr, 2 La and 8 Mn, and corners with 10 Sr and 2 La. Through its 12 O, La shares faces with 6 Sr and 8 Mn, and corners with 10 Sr and 2 La. Through their 6 O, Mn1 and Mn3 each share faces with 6 Sr and 2 La, and corners with 6 Mn (Mn–O–Mn 176 to 180°). Through its 6 O, Mn2 shares faces with 7 Sr and 1 La, and corners with 6 Mn (Mn–O–Mn 176 to 180°).", "No other structure of this formula was found to lie lower.", "In its magnetic order, a distortion strains the crystal by up to 1.2% and shifts atoms by up to 0.03 Å, which is averaged out in the structure that is given. Before that averaging, Mn2 has 6 O at 1.89 to 2.01 Å; Mn3 has 6 O at 1.88 to 1.98 Å.", "Occupations of the d shells' natural orbitals, out of 1 for each spin, with U = 1.7 eV on Mn: Mn1, majority 0.99 × 3, 0.52, 0.44 and minority 0.30, 0.29, 0.16, 0.15 × 2; Mn2, majority 0.99 × 3, 0.69, 0.43 and minority 0.28, 0.24, 0.14, 0.13 × 2; Mn3, majority 0.99 × 3, 0.57, 0.44 and minority 0.30, 0.28, 0.15 × 3.", "The electrons with a U may settle in several states, and this is the lowest that a search found in this cell.", "Whether the band gap is direct is left open, since the calculated cell, of 50 atoms, is nearly 10 copies of a smaller one, whose bands it folds together."]}, "run_times": {"relaxation_and_ground_state": ["The learned potential PET-OMat, first guess at the structure, which DFT may not use (25 atoms): 13 s on 4 vCPUs (AMD EPYC).", "r²SCAN+U single point, 7 runs (25 atoms): from 19 s to 71 s (both of those: 36 k-points, spin-polarised) on 4 vCPUs (AMD EPYC), summing to 5.1 min.", "r²SCAN+U single point, 45 runs (spin-polarised): from 11 s (25 atoms, 80 k-points, light settings) to 2.4 min (50 atoms, 180 k-points) on 16 vCPUs (AMD EPYC), summing to 19 min.", "r²SCAN+U search for the lowest filling of the orbitals, 2 runs (25 atoms, spin-polarised, light settings): 46 s (12 k-points) and 84 s (9 k-points) on 4 vCPUs (AMD EPYC).", "r²SCAN+U search for the lowest filling of the orbitals (50 atoms, 6 k-points, spin-polarised, light settings): 22 s on 16 vCPUs (AMD EPYC).", "r²SCAN+U relaxation, 9 runs (spin-polarised): from 40 s (25 atoms, 147 k-points, 5 steps) to 4.8 min (50 atoms, 180 k-points, 6 steps) on 16 vCPUs (AMD EPYC), summing to 18 min.", "r²SCAN+U single point with band energies, 6 runs (50 atoms, 72 k-points, spin-polarised): from 64 s (bands at 15 k-points) to 2.8 min (bands at 155 k-points) on 16 vCPUs (AMD EPYC), summing to 13 min.", "Together these used 14 vCPU-hours."]}}